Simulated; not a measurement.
{"formula": "TlAgSe2", "space_group": "P6_3/mcm", "property": "relaxed structure and ground state", "method": {"name": "HSEsol", "program": "dft", "in_general": "The crystal is relaxed with density functional theory in a plane-wave PAW code, using HSEsol, a hybrid of PBEsol with a quarter of exact exchange at short range, with spin. DFT starts from a learned potential's guess (PET-MAD or PET-OMat) where that lies near the starting structure, and from the starting structure too where the guess goes far. A few collinear magnetic orders are tried wherever a moment survives, and the relaxation keeps the starting symmetry unless such an order lowers it. All this is at 0 K, for perfectly ordered crystals, without zero-point energy, spin–orbit coupling, a Hubbard U or long-range dispersion forces. Here r²SCAN relaxes each crystal first and searches its magnetic orders. HSEsol then relaxes it again on a coarser k-mesh, and its energy is corrected to the usual mesh by the change that r²SCAN shows between the two. In HSE06, where we tested it, that leaves an error of about 2 meV per atom in an insulator, and up to 20 in a metal. Where both functionals give a crystal no moments and a gap of over 0.15 eV, and r²SCAN shows that the coarser mesh displaces its structure, that is corrected in the same way.", "caveats": ["HSEsol keeps HSE06's screening length, which HSE06's authors chose partly by its agreement with 13 solids' measured band gaps."]}, "notes": ["HSEsol began from r²SCAN's result, and ran on a coarser k-mesh. Its energy is corrected to the usual mesh by the change that r²SCAN shows between the two, which in a metal leaves it uncertain by 5 to 20 meV per atom."], "caution": "Some of these results are doubtful; see the notes after them.", "structure": {"cell": {"a": 10.191, "c": 7.218}, "sites": [["Tl", "2a", 0, 0, 0.25], ["Tl", "4c", "1/3", "2/3", 0.25], ["Ag", "6g", 0.293, 0, 0.25], ["Se", "12i", 0.2054, 0.4108, 0]], "relaxed_in": "HSEsol", "starting_structure": "a measured one from the Crystallography Open Database", "before_relaxation": {"space_group": "P-31m", "cell": {"a": 9.7, "c": 8.25}, "sites": [["Tl", "2e", 0, 0, 0.242], ["Tl", "4h", "1/3", "2/3", 0.242], ["Ag", "6k", 0.35, 0, 0.242], ["Se", "6i", 0.142, 0.858, 0], ["Se", "6j", 0.142, 0.858, 0.5]]}}, "values": {"volume_Å3_per_atom": 27.05, "density_g_per_cm3": 7.22, "formation_energy_eV_per_atom": 0.127, "band_gap_eV": 0.0, "magnetic_order": "ferromagnetic", "net_spin_moment_μB_per_formula_unit": 0.28, "largest_atomic_spin_moment_μB": 0.1}, "measured": ["The calculation began from the structure of COD 1509541 (Kristallografiya 10 199 1965)."], "notes_on_the_results": {"notes": ["Relaxed TlAgSe₂: space group P6_3/mcm, 24 atoms in the primitive cell, 27.05 Å³ per atom, 7.22 g/cm³", "The crystal began in space group P-31m with 24 atoms in the primitive cell, and ended within 0.03 Å of this higher symmetry.", "Neighbours: Tl1 has 3 Ag at 2.99 Å and 2 Tl at 3.61 Å. Tl2 has 6 Se at 2.89 Å [TlSe₆ trigonal prism]. Ag has 4 Se at 2.56 Å and 1 Tl at 2.99 Å [AgSe₄ square]. Se has 2 Ag at 2.56 Å (132° apart) and 2 Tl at 2.89 Å.", "DFT ends in this structure both from the starting structure and from a learned potential's guess. Those two relaxations were in r²SCAN, from whose result HSEsol went on.", "Formation energy: 0.127 eV per atom, from hcp Tl (space group P6_3/mmc), fcc Ag (space group Fm-3m) and trigonal Se (space group P3_121).", "Magnetism: ferromagnetic, with a net moment of 0.28 μB per formula unit (μ₀M = 0.030 T). The moments within atomic spheres, whose radii are about 0.4 of each atom's shortest bond and so grow with it, are Se 0.10 μB. r²SCAN gives smaller moments or none. These came from a start with parallel high spins in HSEsol, which ended 2 meV per atom below its run from r²SCAN's state, before any atom moved. Opposed spins of that size weren't tried, so they may lie lower.", "r²SCAN had relaxed the crystal to 28.27 Å³ per atom.", "The first relaxation, in r²SCAN, raised the symmetry, so HSEsol was also started from the starting structure. That start ended within 20 meV per atom of the first, which is too near to rank them on these k-meshes. The first one's result is given.", "Band gap (HSEsol): none, so it is a metal."], "on_the_method": {"caveats": ["This structure dates from 1965 and is probably wrong: it has flat rings of six Se, and most of its Tl has no bond to Se."]}}, "run_times": {"this_calculation": ["The learned potential PET-MAD, first guess at the structure, which DFT may not use (24 atoms): 13 s on 4 vCPUs (AMD EPYC).", "r²SCAN single point, 7 runs (24 atoms): from 13 s (12 k-points) to 2.4 min (24 k-points, spin-polarised) on 4 vCPUs, summing to 6.1 min.", "r²SCAN single point, 19 runs: from 9 s (24 atoms, 80 k-points, light settings) to 94 s (24 atoms, 80 k-points, spin-polarised, light settings) on 16 vCPUs, summing to 11 min.", "r²SCAN relaxation, 5 runs (24 atoms): from 14 s (36 k-points, 2 steps) to 73 s (80 k-points, spin-polarised, 7 steps) on 16 vCPUs, summing to 4.6 min.", "HSEsol single point, 4 runs (24 atoms, 12 k-points): 2.2 to 4.8 min each on 16 vCPUs, summing to 13 min.", "HSEsol single point, 4 runs (24 atoms, 12 k-points, spin-polarised): 3.5 to 6.6 min each on 32 vCPUs (AMD EPYC), summing to 19 min.", "PBEsol+U single point, 2 runs (24 atoms, 2×2×2 k-mesh, spin-polarised): 20 to 39 s each on 4 vCPUs (Intel Xeon).", "HSEsol relaxation, 4 runs (24 atoms): from 12 min (24 k-points, 5 steps) to 99 min (12 k-points, spin-polarised, 22 steps) on 32 vCPUs, summing to 2.6 h.", "HSEsol relaxation, 2 runs (24 atoms, 12 k-points): 9.0 min (6 steps) and 58 min (20 steps) on 16 vCPUs (AMD EPYC).", "Together these used 120 vCPU-hours."]}}